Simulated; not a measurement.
{"formula": "CuPdSe", "space_group": "C2/m", "property": "plasma frequency and Fermi velocity", "method": {"name": "r²SCAN", "program": "The DFT code and BoltzTraP2 26.3.1", "known_error": "In our tests on 28 metals, its plasma frequencies missed the measured ones by 13% in the median and were mostly too high, most of all in the magnets Fe and FeSn, at 1.7 and 2.6 times the measured."}, "notes": ["BoltzTraP2 interpolated the bands from 614 irreducible k-points. The sums over the Fermi surface are at 300 K, without spin–orbit coupling. The plasma frequency is Drude's, unscreened. All electrons are taken to have one mean free path λ, which isn't calculated. Correlations that make electrons heavier are left out."], "values": {"plasma_frequency_eV": 3.83, "rms_fermi_velocity_1e5_m_per_s": 4.23, "resistivity_times_mean_free_path_1e-16_ohm_m2": 15.2, "lowest_plasma_frequency_eV": 3.39, "highest_plasma_frequency_eV": 4.47, "resistivity_times_mean_free_path_along_best_axis_1e-16_ohm_m2": 12.5, "resistivity_times_mean_free_path_along_worst_axis_1e-16_ohm_m2": 17.2}, "structure": {"cell": {"a": 8.673, "b": 3.723, "c": 6.251, "beta": 104.11}, "sites": [["Cu", "4i", 0.1251, 0, 0.424], ["Pd", "4i", 0.3996, 0, 0.2705], ["Se", "4i", 0.324, 0, 0.8084]], "relaxed_in": "r²SCAN", "starting_structure": "a calculated one from the Alexandria database"}, "ground_state": {"method": "r²SCAN", "program": "dft", "energy_above_hull_meV_per_atom": 108, "magnetic_order": "none"}, "notes_on_the_results": {"notes": ["The plasma frequency is 4.47 eV at 4° from c, 3.53 at 4° from the normal to the bc plane and 3.39 along b, with a root mean square of 3.83. On their own k-mesh, these sums have 0.51 states per eV and atom at the Fermi level.", "The resistivity times λ is 12.5 × 10⁻¹⁶ Ω m² at 3° from c, 17.0 at 3° from the normal to the bc plane and 17.2 along b, with a harmonic mean of 15.2."]}, "run_times": {"this_property": ["r²SCAN single point with band energies (6 atoms, 480 k-points, bands at 218 k-points): 46 s on 4 vCPUs (Intel Xeon).", "r²SCAN single point with band energies, 2 runs (6 atoms, 480 k-points): 11 s (bands at 320 k-points) and 13 s (bands at 614 k-points) on 16 vCPUs (Intel Xeon).", "BoltzTraP2, band interpolation and Boltzmann transport, 2 runs (6 atoms, 5 bands): 5 s (218 irreducible k-points) and 5 s (614 irreducible k-points) on 4 vCPUs (Intel Xeon).", "Together these used 10 vCPU-minutes."]}}